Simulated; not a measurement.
{"formula": "BiNbO4", "space_group": "P-1", "property": "electric field gradients and quadrupole couplings", "method": {"name": "r²SCAN", "program": "dft", "known_error": "In our tests on 74 crystals, 83 quadrupole couplings of various elements lay typically 10% from the measured ones, and within 25% four times in five, though small ones can be far off."}, "notes": ["The gradients are for atoms at rest. Vzz is the tensor's principal value of largest size. A coupling is the size of eQVzz/h, for the isotope's tabulated quadrupole moment Q (Stone, IAEA, INDC(NDS)-0833, 2021, and for Bi arXiv:2503.19488). A site's number counts its element's sites in the structure's order. The gradients are calculated with harder PAW data than usual, which can change the gradients at elements other than Bi by about a tenth.", "Spin–orbit coupling is left out, which can move the gradients at and beside Bi. In our tests it moved some heavy elements' by next to nothing, and Bi's in Bi₂Se₃ by over half.", "The remaining notes are on the crystal's structure and ground state.", "A real form can lie above another if it is made at high pressure or temperature. DFT can also misrank two forms, as r²SCAN puts rutile above anatase, and hcp Co above bcc.", "With spin–orbit coupling a gap in r²SCAN is usually too narrow, so it needn't be nearer the real one than the gap without."], "caution": "Some of these results are doubtful; see the notes after them.", "structure": {"cell": {"a": 5.543, "b": 7.651, "c": 7.973, "alpha": 77.78, "beta": 89.75, "gamma": 92.86}, "sites": [["Bi", "2i", 0.2167, 0.1667, 0.1263], ["Bi", "2i", 0.2652, 0.122, 0.6281], ["Nb", "2i", 0.255, 0.6747, 0.1779], ["Nb", "2i", 0.2768, 0.6554, 0.6783], ["O", "2i", 0.0387, 0.8443, 0.6472], ["O", "2i", 0.0625, 0.4534, 0.7177], ["O", "2i", 0.0585, 0.894, 0.1765], ["O", "2i", 0.2009, 0.6705, 0.9515], ["O", "2i", 0.3434, 0.6807, 0.4473], ["O", "2i", 0.421, 0.4481, 0.2285], ["O", "2i", 0.46, 0.17, 0.8612], ["O", "2i", 0.4941, 0.1039, 0.322]], "relaxed_in": "r²SCAN", "starting_structure": "a measured one from the Crystallography Open Database"}, "values": {"sites": {"Bi1": {"Vzz_1e21_V_per_m2": -34.8, "asymmetry": 0.58, "Vzz_axis": "at 44° to its shortest bond (to O)", "isotope": "209Bi", "quadrupole_coupling_size_MHz": 355, "highest_NQR_line_MHz": 57.6}, "Bi2": {"Vzz_1e21_V_per_m2": -28.5, "asymmetry": 0.23, "Vzz_axis": "at 28° to its shortest bond (to O)", "isotope": "209Bi", "quadrupole_coupling_size_MHz": 290, "highest_NQR_line_MHz": 48.2}, "Nb1": {"Vzz_1e21_V_per_m2": 2.96, "asymmetry": 0.96, "isotope": "93Nb", "quadrupole_coupling_size_MHz": 22.9, "highest_NQR_line_MHz": 3.52}, "Nb2": {"Vzz_1e21_V_per_m2": 5.45, "asymmetry": 0.44, "isotope": "93Nb", "quadrupole_coupling_size_MHz": 42.1, "highest_NQR_line_MHz": 6.91}, "O1": {"Vzz_1e21_V_per_m2": 2.4, "asymmetry": 0.71, "isotope": "17O", "quadrupole_coupling_size_MHz": 1.49, "highest_NQR_line_MHz": 0.412}, "O2": {"Vzz_1e21_V_per_m2": -1.55, "asymmetry": 0.33, "isotope": "17O", "quadrupole_coupling_size_MHz": 0.961, "highest_NQR_line_MHz": 0.283}, "O3": {"Vzz_1e21_V_per_m2": -4.0, "asymmetry": 0.85, "isotope": "17O", "quadrupole_coupling_size_MHz": 2.48, "highest_NQR_line_MHz": 0.671}, "O4": {"Vzz_1e21_V_per_m2": 1.3, "asymmetry": 0.51, "isotope": "17O", "quadrupole_coupling_size_MHz": 0.803, "highest_NQR_line_MHz": 0.23}, "O5": {"Vzz_1e21_V_per_m2": 1.2, "asymmetry": 0.9, "isotope": "17O", "quadrupole_coupling_size_MHz": 0.744, "highest_NQR_line_MHz": 0.2}, "O6": {"Vzz_1e21_V_per_m2": 2.35, "asymmetry": 0.95, "isotope": "17O", "quadrupole_coupling_size_MHz": 1.45, "highest_NQR_line_MHz": 0.387}, "O7": {"Vzz_1e21_V_per_m2": 2.56, "asymmetry": 0.86, "isotope": "17O", "quadrupole_coupling_size_MHz": 1.59, "highest_NQR_line_MHz": 0.429}, "O8": {"Vzz_1e21_V_per_m2": 5.01, "asymmetry": 0.46, "isotope": "17O", "quadrupole_coupling_size_MHz": 3.1, "highest_NQR_line_MHz": 0.895}}}, "ground_state": {"method": "r²SCAN", "program": "dft", "energy_above_hull_meV_per_atom": 8, "magnetic_order": "none"}, "notes_on_the_results": {"notes": ["By Löwdin's projections, Bi1's p orbital along the axis of Vzz holds 0.58 electrons, and the two across it 0.49 each on average; Bi2's p orbital along the axis of Vzz holds 0.56 electrons, and the two across it 0.49 each on average. These counts move charge from anions to cations, so they compare only between sites with like neighbours, and to about 0.03 electron. So small an imbalance says little about the gradient.", "Where the asymmetry is near 1, Vzz's sign and axis say little.", "The remaining notes are on the crystal's structure and ground state.", "The crystal lies 8 meV per atom above another structure of this formula, a measured one (COD 1532718) in space group Pnna.", "Without spin–orbit coupling, a wide gap in r²SCAN of an oxide of Bi is typically within about 10% of the measured edge of absorption."]}, "run_times": {"this_property": ["r²SCAN single point with electric field gradients (24 atoms, 120 k-points, 800 eV cutoff): 32 s on 16 vCPUs (AMD EPYC).", "r²SCAN single point (24 atoms, 120 k-points): 19 s on 16 vCPUs (AMD EPYC).", "Together these used 14 vCPU-minutes."]}}